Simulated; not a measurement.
{"property": "hyperfine couplings of a paramagnetic defect, as ESR and ENDOR would see them", "host": "hafnon, HfSiO₄", "formula": "HfSiO4", "defect": "F on a site of O next to N on a site of O", "symbol": "F_O–N_O", "charge": 1, "spin_S": "1/2", "method": "Every coupling is calculated by DFT, and not measured, in the plane-wave PAW program VASP 6.6.1 (a patched build), with the tensors as in Szász, Hornos, Marsman and Gali (Phys. Rev. B 88, 075202). Each is under its method's name: the screened hybrid HSE06; DD-PBE0, an unscreened hybrid with a share of 1/ε∞ = 0.269 of exact exchange (with ε∞ from r²SCAN in our DFT code); the meta-GGA r²SCAN; or the GGA PBEsol. With less exact exchange a trapped carrier tends to spread further. The cell has 180 sites, on r²SCAN's lattice from our DFT code, with the Γ point alone, a cutoff of 400 eV and the PAW files F, Hf_sv, N, O and Si_GW. The starting structure and the spin came from an earlier search over sites, shapes and spins, in r²SCAN and HSE06 in our DFT code. HSE06 relaxed it at that spin, aiming at forces under 0.05 eV/Å. Each method was then made self-consistent at that one structure and spin, from HSE06's orbitals. The contact term includes VASP's perturbative term for the core's polarisation at F, N and O, which VASP finds with a GGA's potential in every method. It leaves out the frozen core's polarisation at Hf and Si. No quadrupole coupling is given for Hf, as the field gradient there depends too much on the PAW file or on spin–orbit coupling. The calculation is scalar-relativistic, with no spin–orbit coupling, and so has no g shift and no orbital term. It has no vibrations either. Nuclear spins, moments and abundances are from EasySpin's table, after Stone (IAEA INDC(NDS)-0658 and 0650).", "lab_check": "For nuclei other than transition-metal guests' own, the method passed its check against 73 measured couplings of 45 centres: HSE06's median error in a coupling's size was 7%, with 65 within 30%. DD-PBE0's was 7%, r²SCAN's 10% and PBEsol's 19%. HSE06's median error in 16 measured quadrupole couplings' sizes was 8%, and 58 of 71 centres had the point group of their source's model. Signs weren't checked, and many of the measured values were read from abstracts or from others' tables. Another 8 measured centres have no finished calculation.", "known_error": "In tests in HSE06 on a few centres, the largest coupling of the atom with the most spin changed by up to 7% in a cell twice as large (5 centres, in SiC, AlN, Si₃N₄ and HfO₂), by up to 3% with a higher cutoff and finer grids (9 centres), and by under 1% when relaxed further (10). In the first two of those tests, weaker couplings changed by up to 11% and 6%. All of those were at the Γ point. For five more centres in smaller cells of InGaZnO₄, In₂O₃ and ZnO, three of them at a mean-value point, the higher cutoff and finer grids changed none by over 4%. In narrower gaps the spin reaches further, and the errors are larger: for Se⁺ in Si, in PBEsol, 512 sites on a mesh changed the nearest Si's coupling by about 20%, and a weaker one by over a factor of two. Each PAW file was tested on a few small radicals or free ions, against all-electron X2C in PySCF in the same functional, with the coupling's operator by our own code. Each isotope below has VASP's error in a for the worst test with s-like spin, and for the worst with pure p or d spin, whose a comes from polarisation alone, where there was such a test. Those errors are percentages of the all-electron HSE06 value, and a positive one lies on the side away from zero. With p or d spin, much of r²SCAN's and PBEsol's difference from HSE06 in a is this error in the core's treatment, so b and the atoms' spins compare the functionals more fairly. The field gradients weren't tested in that way. Quadrupole couplings of B, Zn, Ga, Ge and In may be somewhat off. Searching 61 defects again, with three times the random moves, found a lower state at 7 of their 183 stable charges (4%).", "definitions": "Couplings are for H = S·A·I, with the state's whole spin S, and include the sign of the isotope's magnetic moment. The isotropic part a is the contact term. The axial part b is half of the dipolar principal value of largest size, so an axial tensor has a + 2b along its axis and a − b across it. At g = 2, 28.0 MHz splits a line by 1 mT. Vzz is the electric field gradient's principal value of largest size, and η is |Vxx − Vyy|/|Vzz|. In the methods other than HSE06, b and Vzz are from the principal values whose axes lie nearest to HSE06's. An atom's spin is the net spin, in electrons, of all the space that is nearer to it than to any other atom, so a vacancy's is shared among its neighbours. The parts by angular momentum are those within its PAW sphere, which misses much of a diffuse orbital and can take in some of a neighbour's. Places are in Å from the defect's middle. They and the axes are in the Cartesian frame of the primitive cell below. A small v is a vacancy.", "structure_in_HSE06": {"in_words": "One F lies on a 3-fold site of O, with 1 Si at 1.66 Å and 2 Hf at 2.31 to 2.61 Å. One N lies on a 3-fold site of O, with 1 Si at 1.74 Å and 2 Hf at 2.19 to 2.28 Å. Those two atoms are 2.58 Å apart.", "atoms_as_element_x_y_z_spin": ["F 0.00 -0.42 -1.22 0.00", "N 0.00 0.42 1.22 0.87", "Si 0.00 -1.79 -2.16 0.00", "Si 0.00 1.69 2.40 0.01", "Hf 0.00 -1.76 1.02 0.00", "Hf 0.00 1.81 -0.59 -0.01", "O 0.00 -2.83 -0.95 0.00", "O 0.00 2.92 1.33 0.01", "O 1.23 -1.69 -3.17 0.00", "O -1.23 -1.69 -3.17 0.00", "O -1.21 1.67 -2.47 0.00", "O 1.21 1.67 -2.47 0.00", "O -2.05 1.65 -0.15 0.03", "O 2.05 1.65 -0.15 0.03", "O 1.21 1.67 3.48 0.01", "O -1.22 1.67 3.48 0.01", "O 2.03 -1.61 0.49 0.01", "O -2.03 -1.61 0.49 0.01", "O 1.21 -1.68 2.84 0.01", "O -1.21 -1.68 2.84 0.01"]}, "spin_on_all_atoms_by_element": {"HSE06": {"F": 0.0, "Hf": -0.01, "N": 0.87, "O": 0.13, "Si": 0.01}, "DD-PBE0": {"F": 0.0, "Hf": -0.01, "N": 0.87, "O": 0.13, "Si": 0.01}, "r²SCAN": {"F": 0.0, "Hf": -0.02, "N": 0.85, "O": 0.16, "Si": 0.01}, "PBEsol": {"F": 0.0, "Hf": -0.01, "N": 0.79, "O": 0.21, "Si": 0.01}}, "isotopes": {"¹⁴N": {"I": "1", "γ/2π_MHz/T": 3.078, "Q_barn": 0.02044, "natural_abundance_percent": 99.632, "tests_on_radicals": {"with s-like spin": {"all_electron_a_in_HSE06_MHz": 127, "VASP's_error_percent": {"HSE06": 2, "r²SCAN": 13, "PBEsol": 5}}, "with pure p spin": {"all_electron_a_in_HSE06_MHz": 26.2, "VASP's_error_percent": {"HSE06": 6, "r²SCAN": 67, "PBEsol": 22}}, "VASP's_error_in_b_in_HSE06_percent": 3}}, "¹⁹F": {"I": "1/2", "γ/2π_MHz/T": 40.078, "natural_abundance_percent": 100.0, "tests_on_radicals": {"with s-like spin": {"all_electron_a_in_HSE06_MHz": 999, "VASP's_error_percent": {"HSE06": -1, "r²SCAN": 7, "PBEsol": 0}}, "with pure p spin": {"all_electron_a_in_HSE06_MHz": 153, "VASP's_error_percent": {"HSE06": 32, "r²SCAN": 205, "PBEsol": 59}}, "VASP's_error_in_b_in_HSE06_percent": 1}}, "²⁹Si": {"I": "1/2", "γ/2π_MHz/T": -8.465, "natural_abundance_percent": 4.6832, "tests_on_radicals": {"with s-like spin": {"all_electron_a_in_HSE06_MHz": -416, "VASP's_error_percent": {"HSE06": 1, "r²SCAN": -5, "PBEsol": 2}}, "with pure p spin": {"all_electron_a_in_HSE06_MHz": -145, "VASP's_error_percent": {"HSE06": 3, "r²SCAN": -15, "PBEsol": 8}}, "VASP's_error_in_b_in_HSE06_percent": -1}}, "¹⁷⁷Hf": {"I": "7/2", "γ/2π_MHz/T": 1.728, "Q_barn": 3.37, "natural_abundance_percent": 18.6, "tests_on_radicals": {"with pure d spin": "none", "with s-like spin": {"all_electron_a_in_HSE06_MHz": 511, "VASP's_error_percent": {"HSE06": 10, "r²SCAN": 10, "PBEsol": 12}}, "VASP's_error_in_b_in_HSE06_percent": -7}}, "¹⁷O": {"I": "5/2", "γ/2π_MHz/T": -5.774, "Q_barn": -0.0256, "natural_abundance_percent": 0.038, "tests_on_radicals": {"with s-like spin": {"all_electron_a_in_HSE06_MHz": -275, "VASP's_error_percent": {"HSE06": 3, "r²SCAN": 15, "PBEsol": 6}}, "with pure p spin": {"all_electron_a_in_HSE06_MHz": -58.8, "VASP's_error_percent": {"HSE06": 5, "r²SCAN": 69, "PBEsol": 19}}, "VASP's_error_in_b_in_HSE06_percent": 2}}}, "about_the_shells": "No symmetry was imposed on the runs. The approximate point group has those of the crystal's operations that keep the nearby atoms within 0.07 Å (0.2 Å in a flexible network, if its bonds match), and the main spins and their couplings within 15%, in HSE06 or on a mesh if one was run. Spins and tensors are averaged over it, since the supercell and its k-point often have less symmetry than the defect. Where they split like nuclei by more than that, the group found is too low. A shell is the nuclei of one element that lie about as far from the defect's middle and whose principal values match within about 5% of the largest, by symmetry or by chance. Its values are their mean, and its place, neighbours and axis are those of one of them. Only the defect's own atoms, those with the most spin and the most strongly coupled are given, and none that lies nearly as close to the defect's image in the next cell. The values are for one frozen structure, whose spin can be gathered on fewer atoms than ESR finds. A real centre that hops or tunnels between like distortions shows their average, and one on another of the host's sites may differ.", "approximate_point_group": "Cs", "shells": [{"nucleus": "¹⁴N", "count": 1, "role": "the defect's own and the one with the most spin in HSE06", "place_Å": "0.00 0.42 1.22", "neighbours": "1 Si at 1.74 Å and 2 Hf at 2.19 to 2.28 Å", "spin_on_each_atom": {"HSE06": 0.869, "DD-PBE0": 0.873, "r²SCAN": 0.852, "PBEsol": 0.79}, "spin_in_its_sphere_in_HSE06": {"s": 0.019, "p": 0.541}, "isotropic_a_MHz": {"HSE06": 23.2, "DD-PBE0": 23.5, "r²SCAN": 48.3, "PBEsol": 17.5}, "core's_part_of_a_in_HSE06_MHz": -38.9, "axial_b_MHz": {"HSE06": 39.0, "DD-PBE0": 39.2, "r²SCAN": 38.9, "PBEsol": 35.4}, "principal_values_in_HSE06_MHz": [101, -16.5, -15.1], "axis_of_b_in_HSE06": "1.00 0.00 0.00", "quadrupole_coupling_eQVzz/h_MHz": {"HSE06": 5.7, "DD-PBE0": 5.73, "r²SCAN": 5.6, "PBEsol": 5.26}, "η_in_HSE06": 0.24}, {"nucleus": "¹⁹F", "count": 1, "role": "the defect's own", "place_Å": "0.00 -0.42 -1.22", "from_the_nearest_atom_with_the_most_spin_Å": 2.58, "neighbours": "1 Si at 1.66 Å and 2 Hf at 2.31 to 2.61 Å", "spin_on_each_atom": {"HSE06": -0.001, "DD-PBE0": -0.001, "r²SCAN": -0.001, "PBEsol": -0.001}, "isotropic_a_MHz": {"HSE06": -14.7, "DD-PBE0": -14.9, "r²SCAN": -18.2, "PBEsol": -14.4}, "core's_part_of_a_in_HSE06_MHz": -0.02, "axial_b_MHz": {"HSE06": 2.12, "DD-PBE0": 2.09, "r²SCAN": 1.84, "PBEsol": 2.05}, "principal_values_in_HSE06_MHz": [-18.5, -15.1, -10.4]}, {"nucleus": "²⁹Si", "count": 1, "place_Å": "0.00 1.69 2.40", "from_the_nearest_atom_with_the_most_spin_Å": 1.74, "neighbours": "3 O at 1.62 to 1.63 Å and 1 N at 1.74 Å", "spin_on_each_atom": {"HSE06": 0.014, "DD-PBE0": 0.014, "r²SCAN": 0.01, "PBEsol": 0.013}, "spin_in_its_sphere_in_HSE06": {"s": -0.004, "p": -0.005, "d": 0.009}, "isotropic_a_MHz": {"HSE06": 34.0, "DD-PBE0": 34.2, "r²SCAN": 35.7, "PBEsol": 30.7}, "axial_b_MHz": {"HSE06": 1.02, "DD-PBE0": 1.02, "r²SCAN": 0.95, "PBEsol": 0.97}, "principal_values_in_HSE06_MHz": [36.0, 33.5, 32.4], "axis_of_b_in_HSE06": "0.00 0.92 -0.38"}, {"nucleus": "¹⁷⁷Hf", "count": 1, "place_Å": "0.00 -1.76 1.02", "from_the_nearest_atom_with_the_most_spin_Å": 2.19, "neighbours": "6 O at 2.05 to 2.24 Å, 1 N at 2.19 Å and 1 F at 2.61 Å", "spin_on_each_atom": {"HSE06": -0.004, "DD-PBE0": -0.004, "r²SCAN": -0.006, "PBEsol": -0.004}, "spin_in_its_sphere_in_HSE06": {"s": -0.001, "p": -0.001, "d": -0.005}, "isotropic_a_MHz": {"HSE06": -24.1, "DD-PBE0": -24.5, "r²SCAN": -27.2, "PBEsol": -20.9}, "axial_b_MHz": {"HSE06": -1.29, "DD-PBE0": -1.32, "r²SCAN": -1.43, "PBEsol": -1.05}, "principal_values_in_HSE06_MHz": [-26.7, -23.4, -22.3], "axis_of_b_in_HSE06": "0.00 1.00 0.03"}, {"nucleus": "¹⁷O", "count": 2, "place_Å": "2.05 1.65 -0.15", "from_the_nearest_atom_with_the_most_spin_Å": 2.76, "neighbours": "1 Si at 1.63 Å and 2 Hf at 2.11 to 2.29 Å", "spin_on_each_atom": {"HSE06": 0.025, "DD-PBE0": 0.025, "r²SCAN": 0.029, "PBEsol": 0.036}, "spin_in_its_sphere_in_HSE06": {"s": 0.001, "p": 0.021}, "isotropic_a_MHz": {"HSE06": -10.3, "DD-PBE0": -10.4, "r²SCAN": -11.7, "PBEsol": -8.98}, "core's_part_of_a_in_HSE06_MHz": 3.38, "axial_b_MHz": {"HSE06": -4.48, "DD-PBE0": -4.4, "r²SCAN": -5.12, "PBEsol": -5.85}, "principal_values_in_HSE06_MHz": [-19.3, -5.91, -5.79], "axis_of_b_in_HSE06": "0.63 0.59 -0.50", "quadrupole_coupling_eQVzz/h_MHz": {"HSE06": -2.78, "DD-PBE0": -2.79, "r²SCAN": -2.57, "PBEsol": -2.43}, "η_in_HSE06": 0.91}, {"nucleus": "¹⁷⁷Hf", "count": 1, "place_Å": "0.00 1.81 -0.59", "from_the_nearest_atom_with_the_most_spin_Å": 2.28, "neighbours": "6 O at 2.03 to 2.23 Å, 1 N at 2.28 Å and 1 F at 2.31 Å", "spin_on_each_atom": {"HSE06": -0.011, "DD-PBE0": -0.011, "r²SCAN": -0.012, "PBEsol": -0.011}, "spin_in_its_sphere_in_HSE06": {"p": -0.001, "d": -0.012}, "isotropic_a_MHz": {"HSE06": -16.5, "DD-PBE0": -16.8, "r²SCAN": -17.5, "PBEsol": -14.3}, "axial_b_MHz": {"HSE06": -0.72, "DD-PBE0": -0.75, "r²SCAN": -0.78, "PBEsol": -0.62}, "principal_values_in_HSE06_MHz": [-18.0, -16.0, -15.6], "axis_of_b_in_HSE06": "0.00 0.71 -0.70"}, {"nucleus": "¹⁷O", "count": 2, "place_Å": "-2.03 -1.61 0.49", "from_the_nearest_atom_with_the_most_spin_Å": 2.96, "neighbours": "1 Si at 1.63 Å and 2 Hf at 2.10 to 2.32 Å", "spin_on_each_atom": {"HSE06": 0.012, "DD-PBE0": 0.012, "r²SCAN": 0.014, "PBEsol": 0.018}, "spin_in_its_sphere_in_HSE06": {"s": 0.001, "p": 0.009}, "isotropic_a_MHz": {"HSE06": -3.97, "DD-PBE0": -4.0, "r²SCAN": -4.83, "PBEsol": -3.33}, "core's_part_of_a_in_HSE06_MHz": 1.55, "axial_b_MHz": {"HSE06": -2.15, "DD-PBE0": -2.11, "r²SCAN": -2.52, "PBEsol": -2.86}, "principal_values_in_HSE06_MHz": [-8.27, -1.87, -1.78], "axis_of_b_in_HSE06": "0.42 0.90 0.12", "quadrupole_coupling_eQVzz/h_MHz": {"HSE06": -2.97, "DD-PBE0": -2.98, "r²SCAN": -2.76, "PBEsol": -2.66}, "η_in_HSE06": 0.83}, {"nucleus": "¹⁷O", "count": 2, "place_Å": "-1.22 1.67 3.48", "from_the_nearest_atom_with_the_most_spin_Å": 2.85, "neighbours": "1 Si at 1.62 Å and 2 Hf at 2.12 to 2.27 Å", "spin_on_each_atom": {"HSE06": 0.012, "DD-PBE0": 0.011, "r²SCAN": 0.014, "PBEsol": 0.018}, "spin_in_its_sphere_in_HSE06": {"p": 0.01}, "isotropic_a_MHz": {"HSE06": -1.96, "DD-PBE0": -2.0, "r²SCAN": -2.46, "PBEsol": -1.17}, "core's_part_of_a_in_HSE06_MHz": 1.71, "axial_b_MHz": {"HSE06": -2.41, "DD-PBE0": -2.36, "r²SCAN": -2.86, "PBEsol": -3.26}, "principal_values_in_HSE06_MHz": [-6.78, 0.51, 0.39], "axis_of_b_in_HSE06": "-0.06 0.60 0.80", "quadrupole_coupling_eQVzz/h_MHz": {"HSE06": -2.86, "DD-PBE0": -2.87, "r²SCAN": -2.66, "PBEsol": -2.51}, "η_in_HSE06": 0.88}], "agreement_between_methods": {"about": "Each is against HSE06. The overlap is 1 − Σ|s − s′|/Σ(|s| + |s′|) over all atoms, and is 1 where their spins are the same. The counts and the mean are over the shells above that have a principal value of 5 MHz or more in HSE06, and the mean is of the changes' sizes, in the principal value whose axis lies nearest to that of HSE06's largest. DD-PBE0 has nearly HSE06's share of exact exchange in this host, so their agreement is little test.", "DD-PBE0": {"overlap_of_the_atoms'_spins": 1.0, "shells_with_the_same_sign_of_a": "8 of 8", "same_strongest_shell": true, "mean_change_in_the_largest_principal_value_percent": 1}, "r²SCAN": {"overlap_of_the_atoms'_spins": 0.97, "shells_with_the_same_sign_of_a": "8 of 8", "same_strongest_shell": true, "mean_change_in_the_largest_principal_value_percent": 15}, "PBEsol": {"overlap_of_the_atoms'_spins": 0.92, "shells_with_the_same_sign_of_a": "8 of 8", "same_strongest_shell": true, "mean_change_in_the_largest_principal_value_percent": 10}}, "host_crystal": {"space_group": "I4_1/amd", "primitive_cell_Å": ["3.2906 3.2906 2.9854", "-3.2906 -3.2906 2.9854", "3.2906 -3.2906 -2.9854"], "supercell_matrix": [[3, 1, 1], [-1, 0, 2], [-2, -3, -2]], "nearest_image_Å": 13.7}, "run_times": ["a rough start in PBEsol or PBEsol+U, an HSE06 relaxation, and the couplings in HSE06 and then in the three other methods, in VASP (180 atoms): 12,116 s on 16 vCPUs (AMD EPYC)."]}